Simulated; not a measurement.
{"formula": "Au5Al", "space_group": "Cmmm", "property": "optical response and colour of a metal", "method": {"name": "r²SCAN", "program": "dft", "known_error": "In our tests on 21 metals, its reflectance near 633 nm missed the measured one by 4 percentage points in the median, but by 19 to 28 in copper, TiN and AuAl₂, and in an earlier test by 38 in VN."}, "notes": ["The spectrum is that of independent particles, without local fields or spin–orbit coupling. The free electrons' damping isn't calculated, but taken as 0.1 eV. The transitions between bands are smeared by 0.1 eV, and their lifetimes, which would smooth peaks and dips, are left out.", "A reflectance is a flat surface's at normal incidence, and the colour is that of its mirror reflection in daylight. They and ε are means over polarisations. The film is free-standing and has that mean ε, and the sunlight is AM1.5G. The sphere is far smaller than the wavelength, and a value for a range is a mean over photon energy.", "r²SCAN puts the filled d bands of Au too high, so any transitions from them begin too low, in a true metal by some tenths of an eV.", "The lowest plasmon is taken as the first energy at which ε₁ rises through zero with an ε₂ under 2, or under 5 if that zero is sharp."], "values": {"unscreened_plasma_energy_of_free_electrons_eV": 7.37, "least_unscreened_plasma_energy_over_polarisations_eV": 6.6, "polarisation_of_plasmon_and_onset": "along a", "lowest_plasmon_eV": null, "interband_onset_eV": null, "reflectance_percent": {"450 nm": 53, "550 nm": 60, "633 nm": 68, "650 nm": 73}, "permittivity_at_633_nm": {"ε1": -9.3, "ε2": 8.2}, "interband_ε2": {"0.5 eV": 64, "0.75 eV": 56, "1 eV": 32, "1.25 eV": 13, "1.5 eV": 7.7, "2 eV": 8.2, "3 eV": 8.4, "5 eV": 5.3}, "plasmonic_quality_−ε1/ε2_at_633_nm": 1.1, "colour_CIELAB": {"L*": 82, "a*": 3, "b*": 8, "C*": 8}, "sunlight_absorbed_by_an_opaque_piece_percent": 24, "daylight_through_a_10_nm_film_percent": 39, "width_of_hyperbolic_range_eV": 0.0, "absorption_of_a_small_sphere_in_water_um2_per_um3": {"400 to 700 nm": 26, "700 to 1350 nm": 1.8}, "mean_interband_ε2_from_800_to_2500_nm": 32}, "structure": {"cell": {"a": 3.983, "b": 12.384, "c": 4.139}, "sites": [["Au", "2a", 0, 0, 0], ["Au", "4i", 0, 0.3346, 0], ["Au", "4j", 0, 0.1569, 0.5], ["Al", "2c", 0.5, 0, 0.5]], "relaxed_in": "r²SCAN", "starting_structure": "a calculated one from the Alexandria database"}, "ground_state": {"method": "r²SCAN", "program": "dft", "energy_above_hull_meV_per_atom": 43, "magnetic_order": "none"}, "notes_on_the_results": {"notes": ["The free electrons' plasma energy is 7.37 eV (7.8 along a, 6.6 along b and 7.7 along c). The plasmon is given for light polarised along a, where the crystal conducts best. That polarisation's ε₁ first rises through zero at 5.37 eV, but with an ε₂ of 4.9 that is too damped to count as a plasmon. With such a loss a zero counts only if its width is under a fifth of its energy, and this one's width is more than that energy. That polarisation has no plasmon up to 22 eV.", "Up to 8 eV, the mean ε₂ of the transitions between bands has a local peak of 9.1 at 2.4 eV. For light polarised along a, the ε₂ of the transitions between bands is already over 1 at 0.3 eV, the lowest energy that is looked at, so no onset is given.", "At 633 nm, depending on the polarisation, it reflects 66% along a, 70% along b and 69% along c, a contrast of 4 points.", "The absorption of a small sphere of it in water has no strong, clear peak between 0.5 and 5 eV, but rises to 74 μm² per μm³ by 5 eV. The sphere's plasmon needs ε₁ near −3.5 and a small ε₂.", "From 7.55 eV to 8 eV, the highest that is looked at, ε₁ is negative for one polarisation and positive for another, and that is the widest of several such stretches. But to count as hyperbolic it has to be larger in size than ε₂ in both, and no such range is 0.05 eV wide. Within that stretch it comes nearest at 7.68 eV, where ε is 0.10 + 4.3i along a, 0.19 + 4.6i along b and −0.08 + 4.4i along c.", "The remaining notes are on the crystal's structure and ground state.", "Another structure of this formula, one from Alexandria in space group C2/m, lies 8 meV per atom below the crystal."]}, "run_times": {"this_property": ["r²SCAN single point with independent-particle optics (6 atoms, 576 k-points, 82 bands, k·p interpolation between the k-points): 49 s on 4 vCPUs (AMD EPYC)."]}}